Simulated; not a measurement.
{"formula": "MnSnO3", "space_group": "R-3c", "property": "relaxed structure and formation energy", "method": {"name": "r²SCAN+U (U = 1.7 eV on Mn)", "program": "dft", "known_error": "On oxides and halides with a U in our tests, it missed measured formation enthalpies by 0.03 eV per atom and volumes by 1% on average. Its competing phases and elements may have used any of our builds. Put on one zero, their energies agreed within 0.13 meV per atom in nine of ten, but about one magnetic run in fifty ended in another state."}, "notes": ["A learned potential took the relaxation's first steps, and DFT finished it. No distortion of lower symmetry was looked for, except any that an order of spins or orbitals brings, so the crystal may be unstable against one.", "The values with spin–orbit coupling rest on a further run, with no atom moved and the spins started along c. All the others leave it out.", "The hull is built from a list of measured and predicted phases of these elements, in the same method. Most of those were relaxed by a learned potential and then loosely by DFT, which in a few left the potential's cell as it was.", "The energies of the metals with a U, and of O₂, F₂ and Cl₂, each have a shift that is fitted to measured formation enthalpies.", "The formation energy is relative to Mn's fitted energy, grey Sn and O₂'s fitted energy.", "Its gap is called direct or indirect in the zone of the magnetic cell, which is twice as large as the crystal's primitive cell and folds its bands.", "In our tests on oxides of divalent Mn or Ni, the gap in r²SCAN with a U was mostly too narrow, by up to 1.8 eV.", "r²SCAN+U can choose the wrong magnetic order, or give one to a crystal that really has none."], "values": {"formation_energy_eV_per_atom": -1.932, "energy_above_hull_meV_per_atom": 51, "band_gap_eV": 1.64, "gap_is_direct": true, "least_direct_gap_eV": 1.64, "density_g_per_cm3": 6.23, "volume_Å3_per_atom": 11.82, "magnetic_order": "antiferromagnetic", "kind_of_order_is_decided_in_this_method": true, "net_moment_μB_per_formula_unit": 0.0, "formation_energy_with_spin_orbit_eV_per_atom": -1.927, "band_gap_with_spin_orbit_eV": 1.63, "dimensions_of_bonding": 3, "is_polar": false, "nearest_neighbours_Å": {"Mn–O": 2.04, "Sn–O": 2.06}, "neighbours": {"Mn": "9 O (3 at 2.04 and 6 at 2.87 Å) [MnO₃ trigonal plane; 3 more O at 3.40 Å]", "Sn": "6 O at 2.06 Å [SnO₆ octahedron]", "O": "3 Mn (1 at 2.04 and 2 at 2.87 Å) and 2 Sn at 2.06 Å"}, "shortest_distances_of_other_pairs_Å": {"Mn–Sn": 3.35, "Mn–Mn": 3.9, "Sn–Sn": 3.9}, "lowest_mixture_of_other_formulas": [{"formula": "Mn2SnO4", "space_group": "Imma", "share_of_atoms": 0.7, "formation_energy_eV_per_atom": -1.989, "structure_is_from": "the Materials Project"}, {"formula": "SnO2", "space_group": "P4_2/mnm", "share_of_atoms": 0.3, "formation_energy_eV_per_atom": -1.968, "structure_is_from": "the Materials Project"}], "energy_above_that_mixture_meV_per_atom": 51}, "measured": ["Measured on MnSnO3 (R-3): volume 12.02 Å³/atom (diffraction)."], "structure": {"cell": {"a": 5.443, "c": 13.819}, "sites": [["Mn", "6a", 0, 0, 0.25], ["Sn", "6b", 0, 0, 0], ["O", "18e", 0.3757, 0, 0.25]], "relaxed_in": "r²SCAN+U (U = 1.7 eV on Mn)", "before_relaxation": {"source": "a calculated one from the Open Quantum Materials Database", "space_group": "R-3c", "cell": {"a": 5.478, "c": 13.663}, "sites": [["Mn", "6a", 0, 0, 0.25], ["Sn", "6b", 0, 0, 0], ["O", "18e", 0.3733, 0, 0.25]]}}, "notes_on_the_results": {"notes": ["Through its 9 O, Mn shares faces with 2 Sn, edges with 6 Mn and 6 Sn, and corners with 6 Mn. Through its 6 O, Sn shares faces with 2 Mn, edges with 6 Mn, and corners with 6 Sn (Sn–O–Sn 142°).", "Another structure of this formula, a measured one (COD 1004021) in space group R-3, lies 49 meV per atom below the crystal. That structure has a formation energy of −1.981 eV per atom and 12.1 Å³ per atom, and is listed with 10 atoms in its primitive cell. On its own mesh of k-points, that structure's gap is 1.5 eV in r²SCAN+U (a full calculation may find another magnetic order, and a gap that differs by about 1 eV).", "Occupations of the d shells' natural orbitals, out of 1 for each spin, with U = 1.7 eV on Mn: Mn, majority 1.00 × 2, 0.99 × 2, 0.98 and minority 0.07 × 2, 0.05, 0.03 × 2."]}, "run_times": {"relaxation_and_ground_state": ["The learned potential PET-OMat, first guess at the structure, which DFT may not use (10 atoms): 12 s on 4 vCPUs (AMD EPYC).", "r²SCAN+U single point, 8 runs (spin-polarised): from 10 s (10 atoms, 4×4×4 k-mesh, light settings) to 21 s (10 atoms, 400 k-points) on 4 vCPUs (Intel Xeon), summing to 2.1 min.", "r²SCAN+U single point, 3 runs (20 atoms, spin-polarised): from 6 s (32 k-points, light settings) to 25 s (200 k-points) on 16 vCPUs, summing to 41 s.", "r²SCAN+U relaxation (10 atoms, 108 k-points, spin-polarised, 5 steps): 16 s on 4 vCPUs (Intel Xeon).", "r²SCAN+U relaxation (20 atoms, 200 k-points, spin-polarised, 5 steps): 39 s on 16 vCPUs (Intel Xeon).", "r²SCAN+U single point with band energies, 2 runs (20 atoms, 200 k-points, spin-polarised): 12 s (bands at 46 k-points) and 20 s (bands at 3 k-points) on 16 vCPUs.", "r²SCAN+U single point with band energies (20 atoms, 32 k-points, bands at 7 k-points, spin-polarised): 23 s on 4 vCPUs (Intel Xeon).", "r²SCAN+U+SOC single point with band energies (20 atoms, 32 k-points, bands at 7 k-points): 12 s on 16 vCPUs (AMD EPYC).", "Together these used 45 vCPU-minutes."]}}